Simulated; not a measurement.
{"formula": "Sn5Se7", "space_group": "C2/m", "property": "lattice thermal conductivity", "of": {"temperature_K": 300}, "method": {"name": "the phonons' Boltzmann equation with three-phonon, four-phonon and isotope scattering but none by electrons, and wave-like tunnelling between branches, on forces from r²SCAN+rVV10", "program": "The DFT code, phono3py 4.13 and FourPhonon 1.3, with our own scripts for the force constants", "known_error": "In our test on six metals, against the lattice's part in published calculations that have the electrons' scattering, three came within 15% and three were about 2 to 4 times too high, and four carbides and nitrides that we checked for their high values were 4 to 9 times too high."}, "notes": ["The conductivity is a mean over directions, for the perfect lattice as it is at 0 K, whether or not that survives to this temperature.", "The force constants were fitted to the forces in 118 randomly displaced supercells, without the long-range forces of Born charges, which need a gap.", "The strongest bonds set the cubic forces' share, which says little of a loosely held atom.", "The carriers' medians are weighted by the heat that each mode carries, and that of the free path needn't be the product of the other two. These medians follow whichever modes still carry the heat, so more scattering can raise them.", "The carriers' speed along a direction is only its part that way, and the figures that name no direction are of the mean.", "Branches are counted from the lowest at each wavevector.", "The phonons' mesh has 750 wavevectors, and a listed mode's share of the heat is that of all its equivalent wavevectors together. The modes nearest Γ also stand for the longer waves that the mesh misses, so their shares, and those of the lowest frequencies, depend on the mesh.", "Tunnelling between branches is in the conductivity, and is left out of the shares of the heat and of the medians.", "An element's sites are numbered in the order in which the structure lists them.", "The heat capacity and the diffusivity too are the vibrations' alone.", "The supercells' electrons are smeared by 0.2 eV, which weakens any anomaly that comes from the Fermi surface.", "Wavevectors q are in the reciprocal axes of the conventional cell.", "The values leave out spin–orbit coupling."], "structure": {"cell": {"a": 13.222, "b": 4.012, "c": 12.471, "beta": 104.15}, "sites": [["Sn", "2a", 0, 0, 0], ["Sn", "4i", 0.1245, 0, 0.4388], ["Sn", "4i", 0.3349, 0, 0.1815], ["Se", "2d", 0, 0.5, 0.5], ["Se", "4i", 0.0131, 0, 0.7879], ["Se", "4i", 0.2697, 0, 0.6378], ["Se", "4i", 0.3523, 0, 0.9609]], "relaxed_in": "r²SCAN+rVV10", "starting_structure": "a calculated one from the Alexandria database"}, "values": {"conductivity_W_per_m_K": 0.97, "conductivity_by_axis_W_per_m_K": {"a": 0.66, "b": 1.8, "c": 0.49}, "isotopically_pure_conductivity_W_per_m_K": 0.98, "conductivity_in_100_nm_grains_W_per_m_K": 0.84, "conductivity_by_axis_within_one_100_nm_grain_W_per_m_K": {"a": 0.57, "b": 1.5, "c": 0.41}, "frequency_below_which_heat_is_carried_in_100_nm_grains_cm-1": {"50%": 43, "90%": 103}, "percent_of_heat_by_the_lowest_three_branches_in_100_nm_grains": 43, "lattice_thermal_diffusivity_mm2_per_s": 0.64, "isochoric_heat_capacity_MJ_per_m3_K": 1.51, "heat_carriers": {"median_free_path_nm": 6.3, "median_speed_km_per_s": 1.3, "median_lifetime_ps": 4.8, "percent_of_heat_capacity_that_carries_half_the_heat": 2.4}, "heat_carriers_along_the_best_direction": {"median_speed_km_per_s": 1.2, "median_lifetime_ps": 4.1, "percent_of_heat_capacity_that_carries_half_the_heat": 2.5}, "heat_carriers_along_the_worst_direction": {"median_speed_km_per_s": 0.89, "median_lifetime_ps": 12, "percent_of_heat_capacity_that_carries_half_the_heat": 0.29}, "frequency_below_which_heat_is_carried_cm-1": {"50%": 36, "90%": 97}, "percent_of_heat_by_frequency_cm-1": {"0 to 20": 24, "20 to 40": 31, "40 to 60": 18, "60 to 80": 11, "80 to 100": 6, "100 to 120": 3, "120 to 140": 2, "over 140": 4}, "percent_of_heat_by_branch": {"1": 15, "2": 18, "3": 17, "4": 6, "5": 6, "6": 4, "7 to 36": 33}, "modes_that_carry_the_most_heat": [{"branch": 3, "at": "q = (0, 1/15, 0)", "equivalent_wavevectors": 2, "frequency_cm-1": 21, "speed_km_per_s": 3.6, "lifetime_ps": 25, "percent_of_heat": 2.8}, {"branch": 3, "at": "q = (0, 1/15, 1/5)", "equivalent_wavevectors": 4, "frequency_cm-1": 25, "speed_km_per_s": 3.1, "lifetime_ps": 15, "percent_of_heat": 2.0}, {"branch": 2, "at": "q = (1/5, 1/15, 0)", "equivalent_wavevectors": 4, "frequency_cm-1": 13, "speed_km_per_s": 1.7, "lifetime_ps": 39, "percent_of_heat": 1.5}, {"branch": 1, "at": "q = (0, 1/15, 0)", "equivalent_wavevectors": 2, "frequency_cm-1": 10, "speed_km_per_s": 1.8, "lifetime_ps": 54, "percent_of_heat": 1.5}, {"branch": 2, "at": "q = (0, 1/15, 0)", "equivalent_wavevectors": 2, "frequency_cm-1": 12, "speed_km_per_s": 2.2, "lifetime_ps": 35, "percent_of_heat": 1.5}, {"branch": 2, "at": "q = (0, 0, 1/5)", "equivalent_wavevectors": 2, "frequency_cm-1": 9, "speed_km_per_s": 1.6, "lifetime_ps": 69, "percent_of_heat": 1.4}, {"branch": 3, "at": "q = (1/5, 1/15, 0)", "equivalent_wavevectors": 4, "frequency_cm-1": 27, "speed_km_per_s": 3.2, "lifetime_ps": 9.6, "percent_of_heat": 1.4}, {"branch": 3, "at": "q = (1/5, 0, −1/5)", "equivalent_wavevectors": 2, "frequency_cm-1": 18, "speed_km_per_s": 2.4, "lifetime_ps": 24, "percent_of_heat": 1.1}], "heat_capacity_weighted_anharmonic_linewidth_percent_of_frequency": 3.7, "cubic_forces_at_classical_thermal_displacements_percent_of_harmonic": 22, "four_phonon_percent_of_heat_carrying_phonons_scattering": 11, "tunnelling_percent_of_conductivity": 17}, "ground_state": {"method": "r²SCAN+rVV10", "program": "dft", "energy_above_hull_meV_per_atom": 28, "magnetic_order": "none"}, "notes_on_the_results": {"notes": ["In r²SCAN+rVV10 the crystal has no gap, or one of under 0.1 eV. Heat that electrons carry, which is most of a good metal's, is left out, and so is their scattering of phonons. In our test, InAs, InSb and black phosphorus, whose calculated gaps are under 0.1 eV, came within 13% of their measured conductivities. Cu, TiC and θ-TaN came within 15% of the lattice's part in published calculations that have that scattering, but W was 4 times as high. Al was about 2 to 3.5 times as high as published even without it. TiN, HfN, TaC and NbC, which were checked for their high values, were 4 to 9 times as high as published lattice parts.", "The conductivity would be 12% higher without four-phonon scattering, and 4% lower in the relaxation-time approximation.", "Our own correction for the longest sound waves, which phono3py's mesh samples poorly, gives 9% of the conductivity.", "The grains' walls are taken to scatter every phonon. The conductivity in grains includes 0.16 W/(m K) of tunnelling, which was calculated again with the walls' scattering added to the modes' widths. The values by axis within one grain include tunnelling.", "Tunnelling isn't calculated again for the mean values without four-phonon scattering and with one isotope of each element, but is held at 0.16 W/(m K).", "By the fitted force constants, the lowest optical mode at Γ is 31 cm⁻¹, moving the atoms mostly along a, with 53% of its kinetic energy on Sn (26% on Sn2 and 18% on Sn3) and 47% on Se (17% on Se1 and 14% on Se3); and the lowest mode of the waves that double the cell, at the zone-boundary point q = (1, 0, 0), is 15 cm⁻¹, with 53% of its kinetic energy on Se (27% on Se2 and 18% on Se1) and 47% on Sn (26% on Sn3 and 16% on Sn1). Under 40 cm⁻¹ the fit can be off by tens of cm⁻¹, and can hide a weak instability. A mode can be low because its atoms are heavy, so these shares needn't show which atom is held most loosely.", "A separate calculation of its harmonic spectrum, by frozen waves, found no imaginary mode at its own wavevectors."]}, "run_times": {"this_property": ["Drawing of randomly displaced supercells: 1 s on 4 vCPUs (AMD EPYC).", "r²SCAN+rVV10 single point, 122 runs: from 21 s (36 atoms, 18 k-points) to 2.0 min (60 atoms, 30 k-points) on 16 vCPUs (AMD EPYC), summing to 84 min.", "phono3py and FourPhonon, phonon Boltzmann transport with three-phonon scattering and randomly sampled four-phonon processes, after a fit of force constants to given forces (12 atoms, 750 three-phonon q-points): 9.3 min on 16 vCPUs (Intel Xeon).", "Together these used 25 vCPU-hours."]}}